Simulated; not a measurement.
{"formula": "Ti13Ni2", "space_group": "P-1", "property": "electric field gradients and quadrupole couplings", "method": {"name": "r²SCAN", "program": "our DFT code", "known_error": "In our tests on 74 crystals, 83 quadrupole couplings of various elements lay typically 10% from the measured ones, and within 25% four times in five, though small ones can be far off."}, "notes": ["The gradients are for atoms at rest. Vzz is the tensor's principal value of largest size. A coupling is the size of eQVzz/h, for the isotope's tabulated quadrupole moment Q (Stone, IAEA, INDC(NDS)-0833, 2021). A site's number counts its element's sites in the structure's order.", "The gradient at Ni is less sure than the known error says. In our repeats of gradients over 0.3 × 10²¹ V/m² that passed our other checks, our DFT code's and VASP's sizes differed by over a quarter at 17 of 48 sites of Ni and 12 of 44 of Ir, against 4% of all others."], "caution": "Some of these results are doubtful; see the notes after them.", "structure": {"cell": {"a": 5.367, "b": 7.06, "c": 7.112, "alpha": 66.04, "beta": 80.47, "gamma": 83.85}, "sites": [["Ti", "1a", 0, 0, 0], ["Ti", "2i", 0.1119, 0.4738, 0.7173], ["Ti", "2i", 0.1921, 0.2404, 0.1502], ["Ti", "2i", 0.2543, 0.945, 0.5897], ["Ti", "2i", 0.3002, 0.6564, 0.9757], ["Ti", "2i", 0.4029, 0.3941, 0.3899], ["Ti", "2i", 0.5026, 0.1415, 0.7906], ["Ni", "2i", 0.0586, 0.7846, 0.3827]], "relaxed_in": "r²SCAN", "starting_structure": "a calculated one from the Alexandria database"}, "values": {"sites": {"Ti1": {"Vzz_1e21_V_per_m2": -1.89, "asymmetry": 0.74, "Vzz_axis": "at 26° to its shortest bond (to Ni)", "isotope": "49Ti", "quadrupole_coupling_size_MHz": 11.3, "highest_NQR_line_MHz": 2.27}, "Ti2": {"Vzz_1e21_V_per_m2": 2.6, "asymmetry": 0.48, "Vzz_axis": "at 82° to its shortest bond (to Ni)", "isotope": "49Ti", "quadrupole_coupling_size_MHz": 15.5, "highest_NQR_line_MHz": 3.25}, "Ti3": {"Vzz_1e21_V_per_m2": -1.3, "asymmetry": 0.93, "Vzz_axis": "at 42° to its shortest bond (to Ti)", "isotope": "49Ti", "quadrupole_coupling_size_MHz": 7.78, "highest_NQR_line_MHz": 1.51}, "Ti4": {"Vzz_1e21_V_per_m2": -1.83, "asymmetry": 0.73, "Vzz_axis": "at 33° to its shortest bond (to Ni)", "isotope": "49Ti", "quadrupole_coupling_size_MHz": 10.9, "highest_NQR_line_MHz": 2.21}, "Ti5": {"Vzz_1e21_V_per_m2": -2.14, "asymmetry": 0.46, "Vzz_axis": "at 28° to its shortest bond (to Ti)", "isotope": "49Ti", "quadrupole_coupling_size_MHz": 12.8, "highest_NQR_line_MHz": 2.68}, "Ti6": {"Vzz_1e21_V_per_m2": -2.09, "asymmetry": 0.66, "Vzz_axis": "at 83° to its shortest bond (to Ti)", "isotope": "49Ti", "quadrupole_coupling_size_MHz": 12.5, "highest_NQR_line_MHz": 2.56}, "Ti7": {"Vzz_1e21_V_per_m2": -1.64, "asymmetry": 0.02, "Vzz_axis": "at 29° to its shortest bond (to Ni)", "isotope": "49Ti", "quadrupole_coupling_size_MHz": 9.78, "highest_NQR_line_MHz": 2.1}, "Ni": {"Vzz_1e21_V_per_m2": -3.6, "asymmetry": 0.4, "isotope": "61Ni", "quadrupole_coupling_size_MHz": 14.1, "highest_NQR_line_MHz": 7.23}}}, "ground_state": {"method": "r²SCAN", "program": "our DFT code", "energy_above_hull_meV_per_atom": 41, "magnetic_order": "none"}, "notes_on_the_results": {"notes": ["At Ni, a coarser mesh of k-points may change the gradient by up to a quarter, or by 0.04 × 10²¹ V/m² where it is small.", "Where the asymmetry is near 1, Vzz's sign and axis say little."]}, "run_times": {"this_property": ["Our DFT code, r²SCAN single point with electric field gradients, 2 runs (15 atoms): 35 s (378 k-points) and 83 s (819 k-points) on 16 vCPUs (AMD EPYC)."]}}